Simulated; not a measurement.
{"material": "Pm-3m ScPd₃(111) on P6₃/mmc Ru(0001)", "family": "joints between two conductors", "design": {"substrate": "Ru", "film": "ScPd3", "fit": 1}, "method": "One abrupt interface between two stoichiometric slabs in vacuum, at 0 K, with the film strained to the substrate. Indices are on the axes of each space group's standard setting. Each crystal was relaxed beforehand in r²SCAN+rVV10 in VASP. The learned potential PET-MAD ranked its faces and endings, and with D3 chose the arrangement, and but for magnetic metals and some other magnets set the film's thinning and inner displacements and each slab's far face, which DFT holds as they are. r²SCAN+rVV10 in our DFT code (PAW, 480 eV, dipole correction) relaxed up to 6 Å on each side of the interface, and the same atoms of each slab alone, for up to three pairs of endings. The values are those of the pair with the highest work of separation less the cost of its two cuts, which is the potential's less what the bare slabs gain in DFT.", "check_against_measurements": {"summary": "The works were compared with published values for 30 pairs. The 6 pairs of solid elements, whose values rest on estimated surface energies, were 0.27 J/m² off (root mean square), but the 24 of a metal on a carbide, nitride or boride, mostly measured as liquid drops and then raised by 28% (the median by which the solid metals' calculated surface energies exceed their liquids' measured surface tensions), were 1.3 J/m² too high on average, and their differences hardly beat predicting none (1.15 against 1.26 J/m²). The work functions of 41 faces, nearly all of elements, were 0.31 eV off, and 0.11 eV too low on average. Works between other compounds, and the distance, are unchecked. About a fifth of the library was added after this comparison: most of its magnets, ordered alloys and semimetals, every crystal of over 24 atoms, and those with Pr, Nd or a noble gas.", "properties": {"work of separation": {"bar": "missed, with an error in a change of 1.18 J/m², against a bar of 0.45 and 1.44 for predicting no change", "least_change_taken_as_resolved": "1.45 J/m²"}, "contact potential": {"bar": "missed, with an error in a change of 0.41 eV, against a bar of 0.30 and 0.82 for predicting no change", "least_change_taken_as_resolved": "0.45 eV"}}}, "warnings": ["Nothing tests how far the two crystals would react in time, or whether this interface could be grown. Other faces, endings or oxygen contents can give very different values."], "substrate": {"formula": "Ru", "space_group": "P6_3/mmc", "lattice_lengths_A": [2.699, 2.699, 4.267], "face": "(0001)", "cells_in_the_ending": 1, "outer_planes_before_relaxing": "Ru, Ru at 2.1 Å", "bare_work_function_eV": 5.14}, "film": {"formula": "ScPd3", "space_group": "Pm-3m", "lattice_lengths_A": [3.966, 3.966, 3.966], "face": "(111)", "cells_in_the_ending": 1, "outer_planes_before_relaxing": "ScPd₃, ScPd₃ at 2.3 Å", "on_the_relaxed_bare_face": "each element's outermost atom lies at a depth of 0.0 Å for Pd and 0.1 Å for Sc", "note": "The lattice lengths are the unstrained crystal's, and the bare levels the strained film's.", "bare_work_function_eV": 4.59}, "fit": "1 cell of ScPd₃(111) on 4 of Ru(0001), with [1-10] along [11-20], in 25.2 Å² and 48 atoms; the film is strained by −3.8% and −3.8% in the plane and +2.9% along its normal", "values": {"work_of_separation_J_per_m2": 4.51, "shortest_distance_across_A": 2.76, "contact_potential_eV": -0.55}, "standard_errors": {}, "definitions": {"work_of_separation_J_per_m2": "The energy to part the interface into two relaxed slabs, with the film still strained.", "shortest_distance_across_A": "The shortest distance between an atom of the substrate and one of the film.", "contact_potential_eV": "The film's work function less the substrate's, on the bare faces that join."}, "search": ["the learned potential PET-MAD, with D3's dispersion, relaxed 32 placings, and has a work of separation of 4.50 J/m² for this one", "Ru ends, before relaxing and in one cell of its face, in Ru, Ru at 2.1 Å", "ScPd₃ ends, before relaxing and in one cell of its face, in ScPd₃, ScPd₃ at 2.3 Å"], "other_endings": [], "bonding": "shortest distance across 2.76 Å (Pd–Ru, the film's atom first); contacts within 1.17 times their covalent radii and 0.7 Å of both atoms' shortest: Pd–Ru 35.7 per nm² at 2.76–2.78 Å, Sc–Ru 11.9 per nm² at 2.90–2.91 Å", "structure": {"cell_A": [[5.398, 0.0, 0.0], [-2.699, 4.675, 0.0], [0.0, 0.0, 38.4]], "symbols": "Ru Ru Ru Ru Ru Ru Ru Ru Ru Ru Ru Ru Ru Ru Ru Ru Ru Ru Ru Ru Ru Ru Ru Ru Sc Pd Pd Pd Sc Pd Pd Pd Sc Pd Pd Pd Sc Pd Pd Pd Sc Pd Pd Pd Sc Pd Pd Pd", "substrate_atoms": 24, "positions_from_the_learned_potential_A": [[0.0, 1.56, 6.92], [1.35, 0.78, 8.97], [-0.0, 1.56, 11.12], [1.35, 0.78, 13.24], [0.0, 1.56, 15.38], [1.33, 0.76, 17.46], [-1.35, 3.89, 6.92], [0.0, 3.12, 8.97], [-1.35, 3.89, 11.12], [-0.0, 3.12, 13.24], [-1.34, 3.89, 15.38], [0.0, 3.12, 17.45], [2.7, 1.56, 6.92], [4.05, 0.78, 8.97], [2.7, 1.56, 11.12], [4.04, 0.78, 13.24], [2.7, 1.56, 15.41], [4.07, 0.76, 17.46], [1.35, 3.89, 6.92], [2.7, 3.12, 8.97], [1.35, 3.89, 11.12], [2.7, 3.11, 13.24], [1.35, 3.89, 15.37], [2.7, 3.14, 17.46], [-0.0, 3.11, 31.48], [1.34, 0.77, 31.46], [4.06, 0.77, 31.46], [2.69, 3.12, 31.46], [2.7, 4.67, 29.16], [4.05, 2.34, 29.15], [1.35, 2.33, 29.15], [-0.0, 4.67, 29.15], [2.7, 1.55, 26.82], [1.35, 3.89, 26.82], [-1.35, 3.89, 26.82], [-0.0, 1.55, 26.82], [-0.0, 3.11, 24.46], [1.35, 0.77, 24.46], [4.05, 0.77, 24.46], [2.7, 3.11, 24.46], [2.7, 4.67, 22.11], [-1.35, 2.34, 22.13], [1.35, 2.34, 22.13], [0.0, 4.67, 22.13], [2.7, 1.56, 19.87], [1.34, 3.89, 19.76], [-1.34, 3.89, 19.76], [0.0, 1.57, 19.76]], "relaxed_positions_A": [[0.0, 1.56, 6.92], [1.35, 0.78, 8.97], [-0.0, 1.56, 11.12], [1.34, 0.79, 13.26], [-0.01, 1.57, 15.38], [1.33, 0.77, 17.44], [-1.35, 3.89, 6.92], [0.0, 3.12, 8.97], [-1.35, 3.89, 11.12], [-0.01, 3.12, 13.26], [-1.34, 3.89, 15.38], [0.0, 3.11, 17.45], [2.7, 1.56, 6.92], [4.05, 0.78, 8.97], [2.7, 1.56, 11.12], [4.04, 0.78, 13.26], [2.7, 1.56, 15.4], [4.06, 0.77, 17.44], [1.35, 3.89, 6.92], [2.7, 3.12, 8.97], [1.35, 3.89, 11.12], [2.69, 3.12, 13.26], [1.33, 3.89, 15.38], [2.69, 3.14, 17.44], [0.0, 3.11, 31.48], [1.35, 0.77, 31.46], [4.06, 0.77, 31.46], [2.7, 3.12, 31.47], [2.7, 4.67, 29.16], [4.05, 2.34, 29.16], [1.35, 2.33, 29.16], [0.01, 4.67, 29.16], [2.71, 1.55, 26.82], [1.36, 3.89, 26.82], [-1.34, 3.89, 26.82], [0.01, 1.55, 26.82], [0.01, 3.11, 24.46], [1.36, 0.77, 24.46], [4.06, 0.77, 24.46], [2.71, 3.11, 24.46], [2.7, 4.67, 22.14], [-1.34, 2.34, 22.11], [1.35, 2.34, 22.11], [0.0, 4.67, 22.11], [2.7, 1.55, 19.88], [1.35, 3.89, 19.74], [-1.34, 3.89, 19.73], [0.0, 1.56, 19.74]], "largest_force_eV_per_A": 0.03}, "run_times": ["structure search with the learned potential PET-MAD and D3 (48 atoms): 99 s on 16 vCPUs (Intel Xeon).", "r²SCAN+rVV10 relaxation of a slab in our DFT code, 3 runs (24 to 48 atoms): 27 to 99 s each on 16 vCPUs (AMD EPYC).", "r²SCAN+rVV10 single point of a slab in our DFT code, 3 runs (24 to 48 atoms): 28 to 127 s each on 16 vCPUs (AMD EPYC)."]}